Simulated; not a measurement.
{"formula": "Dy(OH)2Cl", "space_group": "P2_1/m", "property": "large polarons", "method": {"name": "r²SCAN+rVV10, by Fröhlich's model and Feynman's solution of it, from the band masses, the Born charges and the vibrations at Γ, with the response to a field in r²SCAN", "program": "our DFT code", "known_error": "In our tests on six simple semiconductors and halides, the electrons' coupling lay within 20% of the value that follows from measurements in five (listed by Devreese, arXiv:cond-mat/0004497) and was half of it in CuCl (whose measured phonon we took from memory), and holes, edges of d or f bands and compounds of Pb, Bi or Po weren't tested; none of those tests used our PAW files with 4f in the core."}, "notes": ["With 4f held in the core, the band edges are those of the other electrons, and the real crystal may have a 4f level between them.", "Masses are in electron masses, at the polar phonons' energy from each band edge, and α is the Fröhlich coupling. The model leaves out short-range forces, which can trap a carrier whatever its α.", "The remaining notes are on the crystal's structure and ground state.", "Dy is calculated as trivalent, with its 4f electrons held in the core, so their moment and levels are left out. Its PAW file is pslibrary's, regenerated with an added f projector that was set by agreement with VASP.", "The gap in r²SCAN+rVV10 is usually too narrow, but the 4f levels that are left out, above all Pr's and Tb's, can really lie inside a wide gap, and make the real one narrower still."], "caution": "Some of these results are doubtful; see the notes after them.", "structure": {"cell": {"a": 6.092, "b": 3.624, "c": 6.592, "beta": 108.52}, "sites": [["Dy", "2e", 0.2074, 0.25, 0.3814], ["O", "2e", 0.0564, 0.25, 0.6623], ["O", "2e", 0.603, 0.25, 0.4116], ["H", "2e", 0.1633, 0.25, 0.8067], ["H", "2e", 0.6213, 0.25, 0.2711], ["Cl", "2e", 0.7361, 0.25, 0.9328]], "relaxed_in": "r²SCAN+rVV10", "starting_structure": "a measured one from the Crystallography Open Database"}, "values": {"electron_frohlich_coupling": 3.35, "electron_polaron_binding_meV": 165, "electron_polaron_mass_m_e": 2.0, "hole_frohlich_coupling": 4.53, "hole_polaron_binding_meV": 229, "hole_polaron_mass_m_e": null, "mean_longitudinal_polar_phonon_meV": 47}, "ground_state": {"method": "r²SCAN+rVV10", "program": "our DFT code", "energy_above_hull_meV_per_atom": 0, "magnetic_order_without_4f_moments": "none"}, "notes_on_the_results": {"notes": ["ε∞ is 3.36 and ε₀ is 9.76, and 1/ε∞ − 1/ε₀, as a mean over directions, is 0.194. The longitudinal polar modes that screen most lie between 20 and 97 meV. One mean stands for them only roughly.", "Electrons, at Γ: the conductivity mass is 0.91, and α uses ⟨√m⟩² = 0.94. Summed over the polar modes, α is 3.35, and with a mean phonon of 47 meV the length √(ħ/2mω) is 9.3 Å. The polaron is bound by 165 meV, and its mass is 2.0.", "Holes, at Γ: the conductivity mass is 1.3, and α uses ⟨√m⟩² = 1.7. Summed over the polar modes, α is 4.53, and with a mean phonon of 47 meV the length √(ħ/2mω) is 6.8 Å. The polaron is bound by 229 meV, and its mass is 13. With the band's anisotropy, the coupling is taken to add to the polaron's mass as α = 6.49 would in a round band. By direction and band, the masses run from about 0.49 to 4.0 or more, so one mass stands for them only roughly. The polaron's mass counts as no value, since at so strong a coupling it rises steeply with any error in α, and the carrier may trap itself."]}, "run_times": {"this_property": ["Our DFT code, r²SCAN+rVV10 finite-difference Γ-point phonons with their ground state (12 atoms, 72 k-points): 5.5 min on 16 vCPUs (AMD EPYC).", "Our DFT code, r²SCAN DFPT permittivity and Born charges with their ground state (12 atoms, 72 k-points, 288-point k-mesh for the field's response in a reduced basis, 768-point k-mesh for the sum of the electric susceptibility): 60 s on 16 vCPUs (AMD EPYC).", "Our DFT code, r²SCAN+rVV10 single point with band energies (12 atoms, 72 k-points, bands at 105 k-points): 6 s on 16 vCPUs (AMD EPYC).", "Together these used 1.7 vCPU-hours."]}}